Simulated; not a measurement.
{"formula": "CuNiO2", "space_group": "C2/m", "property": "band gap", "method": {"name": "HSE06, without phonons or spin–orbit coupling", "program": "dft", "known_error": "In our tests on 44 magnetic insulators of 3d metals, HSE06 missed the measured gap, mostly an edge of absorption, by 0.7 eV on average, and was usually too wide."}, "notes": ["Whether the gap is direct is judged in the zone of the magnetic cell, which is twice as large as the crystal's primitive cell and folds its bands.", "Excitations within a partly filled d shell can absorb light far below this gap.", "The remaining notes are on the crystal's structure and ground state.", "r²SCAN binds monovalent Cu in oxides too weakly against divalent Cu and the metal, by about 0.1 eV for each Cu atom in our test against measurement. So it makes Cu₂O unstable against CuO and Cu, though the real one is stable.", "r²SCAN+U can choose the wrong magnetic order, or give one to a crystal that really has none."], "values": {"band_gap_eV": 3.02, "gap_type": "indirect", "least_direct_gap_eV": 3.61, "sizes_of_the_largest_moments_within_atomic_spheres_μB": {"Ni": 1.68, "Cu": 0.69}}, "measured": ["Measured on CuNiO2 (phase not stated): band gap 2.4 eV (sol-gel film, grain size 115 nm).", "Measured on CuNiO2 (phase not stated): band gap 2.4 eV (sol-gel film on p-Si)."], "structure": {"cell": {"a": 5.461, "b": 2.824, "c": 5.595, "beta": 116.79}, "sites": [["Cu", "2a", 0, 0, 0], ["Ni", "2c", 0, 0, 0.5], ["O", "4i", 0.4191, 0, 0.7313]], "relaxed_in": "r²SCAN+U (U = 2.4 eV on Ni)", "starting_structure": "a calculated one from the Materials Project"}, "ground_state": {"method": "r²SCAN+U", "program": "dft", "energy_above_hull_meV_per_atom": 31, "band_gap_eV": 1.15, "magnetic_order": "antiferromagnetic"}, "run_times": {"this_property": ["HSE06 single point with band energies (8 atoms, 96 k-points, bands at 4 k-points, spin-polarised): 3.0 min on 16 vCPUs (Intel Xeon)."]}}